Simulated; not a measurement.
{"formula": "Sr4Te3Se", "space_group": "P2/c", "property": "band gap under pressure", "method": {"name": "r²SCAN+rVV10, from cells of slightly less and more volume with the shape and atoms relaxed, at 0 K", "program": "dft", "known_error": "In our tests of r²SCAN on nine mostly stiff crystals without moments, the gap's dE/d ln V was on average 1.0 eV from the measured one and its dE/dP 7 meV per GPa, though a soft crystal's error per GPa can be many times that."}, "notes": ["The slopes leave out spin–orbit coupling, which can change them.", "The remaining notes are on the crystal's structure and ground state.", "The gap in r²SCAN+rVV10 is typically 20 to 30% too narrow, by our tests.", "With spin–orbit coupling a gap in r²SCAN+rVV10 is usually too narrow, so it needn't be nearer the real one than the gap without."], "values": {"gap_slope_with_pressure_meV_per_GPa": -64.5, "gap_slope_with_log_volume_eV": 2.5, "least_direct_gap_slope_with_log_volume_eV": 2.5, "hydrostatic_bulk_modulus_GPa": 38.7}, "structure": {"cell": {"a": 8.043, "b": 9.288, "c": 8.033, "beta": 109.49}, "sites": [["Sr", "4g", 0.2538, 0.132, 0.0073], ["Sr", "4g", 0.2621, 0.3814, 0.4977], ["Te", "2e", 0, 0.1258, 0.25], ["Te", "2e", 0, 0.624, 0.25], ["Te", "2f", 0.5, 0.8739, 0.25], ["Se", "2f", 0.5, 0.3772, 0.25]], "relaxed_in": "r²SCAN+rVV10", "starting_structure": "a calculated one from the Alexandria database"}, "ground_state": {"method": "r²SCAN+rVV10", "program": "dft", "energy_above_hull_meV_per_atom": 16, "band_gap_eV": 2.12, "band_gap_with_spin_orbit_eV": 1.88, "magnetic_order": "none"}, "notes_on_the_results": {"notes": ["With 2% less and more volume (steps of 0.02 in ln V), and the shape and atoms relaxed, the pressure changes by +0.81 and −0.74 GPa, which is a bulk modulus of 38.7 GPa. Each 1% of volume changes a by 0.33%, b by 0.34% and c by 0.33%, and the angles too.", "The r²SCAN+rVV10 gap changes by −51 meV when squeezed and by +49 meV when stretched, so dE/d ln V is 2.50 eV and dE/dP is −64.5 meV per GPa.", "The gap stays direct, so the least direct gap has nearly the same slope."]}, "run_times": {"this_property": ["r²SCAN+rVV10 relaxation in a fixed cell, 7 runs (16 atoms, 72 k-points): from 16 s (1 step) to 26 s (3 steps) on 16 vCPUs (AMD EPYC), summing to 2.5 min.", "r²SCAN+rVV10 single point with band energies, 3 runs (16 atoms, 16 k-points): from 13 s (bands at 32 k-points) to 21 s (bands at 56 k-points) on 16 vCPUs (AMD EPYC), summing to 48 s.", "Together these used 52 vCPU-minutes."]}}